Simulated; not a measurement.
{"material": "amorphous SiO₂/largely crystalline HfO₂ with an oxide layer of 75% Sn and 25% La", "family": "dipole layers between amorphous silica and largely crystalline hafnia", "design": {"dopant": "Sn", "codopant": "La", "share": 25}, "added_cations_1e14_per_cm2": {"La": 1.81, "Sn": 5.44}, "method": "Learned potentials made this structure. NEP89 quenched the two films, and PET-MAD relaxed them, and then, with every mass set to 25 u, melted the middle of the stack at 5000 K, held it at 3200 K for 4.5 ps, cooled it to 1400 K in 9 ps and then to 100 K, and relaxed it. r²SCAN at 500 eV (PAW, Γ point, dipole correction) then relaxed it for up to 12 steps, towards 0.12 eV/Å. Atoms tagged 0 stayed where the potentials put them, and those tagged 2 moved as one body. The undoped stacks' and crystalline oxides' values were calculated beforehand in the DFT code, with the same PAW files. A threshold shift is the vacuum step of a blank, which is the same stack with a layer of HfO₂, less this stack's.", "check_against_measurements": "This method missed its check: for six elements, differences between mean shifts were 0.32 V off, where 0.25 was allowed and predicting no change gives 0.44. That supports a large change's direction, and not its size. The other quantities are unchecked. No measured shift was compared for Sn.", "limits": "There is no silicon channel, gate metal or fixed charge, and the layer was put at the interface by hand. The potentials have no explicit long-range electrostatics. PET-MAD's energies favour large dipoles more than r²SCAN's do, so it probably exaggerates differences between layers. The slab's free faces can set its gap. The melt's height is fixed by an assumed volume for each oxide, which the added thickness mostly repeats.", "note": "This is one small glass. Its step scatters from glass to glass by 0.6 to 1.2 V, depending on the layer, so only the mean of many is a prediction. A state's shares are as the DFT code divides it among the atoms, and another division would give other shares.", "zero_of_the_shifts": "The blank only adds HfO₂ to HfO₂, which should shift nothing, yet its vacuum step lies 0.26 ± 0.05 V from that of the stack with no layer, for an unknown cause. So the zero of these shifts is unsure by about that much, and those from the blank were mostly more negative than the measured ones. This layer's mean shift is negative from the blank and positive from the stack with no layer, so the calculation doesn't show which way it moves a threshold.", "threshold_shift_of_all_cells_V": {"mean": -0.218, "standard_error": 0.074, "cells": 124, "mean_from_the_stack_with_no_layer": 0.048}, "r2SCAN": {"vacuum_step_hafnia_less_silica_eV": -1.782, "slab_gap_eV": 3.196, "highest_filled_state_shares": {"Si": 0.01, "O": 0.95, "Hf": 0.02, "Sn": 0.02, "La": 0.0}, "lowest_empty_state_shares": {"Si": 0.02, "O": 0.6, "Hf": 0.05, "Sn": 0.32, "La": 0.01}, "threshold_shift_V": -0.084, "largest_force_left_eV_per_angstrom": 0.16, "dopants": {"La": {"effective_coordination_number": 6.25, "oxygen_bond_angstrom": 2.5, "share_of_its_oxygens_on_Si": 0.53, "share_of_its_oxygens_on_Hf": 0.47}, "Sn": {"effective_coordination_number": 5.02, "oxygen_bond_angstrom": 2.034, "share_of_its_oxygens_on_Si": 0.38, "share_of_its_oxygens_on_Hf": 0.46}}, "Si_O_Si_bridges": 43, "oxygens_on_one_Si": 10, "O_O_bonds": 0}, "structure_from_the_learned_potentials": {"cell_angstrom": [10.5, 10.5, 29.0], "elements": "Si O O O O Si O Si O O O O O O O O Si O O O O Si Si O Si Si Si Si O O O O O O O O O Si O O O Si Si O O O Si O Si Si Si Si O O Si O O O O O O O Si Si O O Si Si O Si O O O O O O O Hf O O O O O O Hf Hf Hf Hf Hf Hf Hf O O Hf Hf Hf Hf Hf Hf Hf Hf Hf Hf O O O O O Hf O O O Hf O O Hf O O O O O O O O O O O O O Hf O O Hf O O O O O Hf O O O O O Sn La Sn O La O Sn O Sn O O O O Sn Sn O O O O O O O O", "tags": "00000110011001011111111110001000100000011011111001110100100101001111111022111212111212111222212111111221221221112122111222122212221122221112211211111111111111111111111", "positions_angstrom": [[9.438, 1.567, 7.175], [3.667, 6.087, 7.334], [10.252, 8.343, 5.554], [7.912, 2.169, 7.328], [0.241, 3.894, 8.456], [9.514, 9.411, 11.551], [8.143, 1.173, 13.949], [0.986, 3.529, 7.082], [6.335, 0.138, 7.089], [6.861, 5.429, 11.181], [4.034, 0.929, 11.176], [3.45, 8.221, 8.857], [4.907, 9.695, 5.197], [1.784, 10.4, 9.336], [9.073, 8.654, 8.054], [1.132, 4.436, 12.366], [1.675, 5.828, 11.742], [2.252, 9.59, 12.011], [1.152, 5.847, 10.192], [1.629, 9.164, 14.554], [3.272, 5.738, 11.986], [6.255, 6.768, 10.508], [3.317, 0.258, 12.517], [8.0, 9.62, 12.017], [10.357, 5.066, 9.514], [6.342, 1.71, 7.444], [2.511, 9.424, 8.267], [1.383, 8.343, 5.758], [1.268, 7.145, 12.611], [2.467, 2.821, 7.205], [5.47, 8.047, 7.138], [5.261, 2.635, 6.628], [5.384, 5.098, 13.275], [9.355, 0.16, 6.394], [1.267, 4.969, 6.408], [10.402, 2.577, 6.319], [9.43, 6.233, 8.794], [3.481, 10.419, 5.609], [10.253, 1.352, 8.569], [10.048, 0.2, 10.794], [5.224, 6.381, 9.32], [2.72, 5.62, 6.088], [1.326, 8.716, 13.022], [7.292, 3.486, 13.082], [5.855, 1.692, 9.119], [5.59, 7.76, 11.584], [0.209, 3.265, 11.672], [7.583, 8.795, 5.809], [6.082, 9.27, 6.274], [5.428, 1.714, 10.736], [3.894, 5.681, 13.493], [8.898, 7.658, 9.284], [2.229, 6.995, 5.324], [1.081, 2.251, 10.67], [9.071, 9.065, 6.465], [2.196, 9.582, 5.039], [9.7, 4.163, 10.709], [1.453, 8.596, 7.364], [3.56, 4.339, 5.421], [7.365, 7.616, 9.706], [3.37, 10.364, 7.249], [9.726, 8.142, 10.578], [4.518, 7.212, 8.146], [3.714, 2.834, 6.108], [6.442, 1.009, 11.815], [10.166, 2.456, 12.914], [7.319, 0.27, 12.94], [6.261, 4.268, 12.17], [10.289, 9.195, 12.93], [0.617, 0.927, 9.847], [5.382, 3.273, 11.211], [3.457, 1.497, 5.178], [0.307, 9.798, 21.935], [3.811, 2.024, 22.143], [2.025, 5.856, 20.139], [3.164, 4.687, 14.54], [3.778, 8.835, 18.346], [7.31, 0.552, 23.523], [7.258, 3.542, 18.3], [7.305, 9.798, 21.936], [5.558, 3.404, 20.289], [5.568, 5.983, 20.032], [5.773, 2.613, 16.003], [5.557, 6.959, 23.954], [7.274, 4.838, 19.859], [3.809, 0.55, 23.522], [8.886, 2.304, 18.275], [7.354, 10.114, 19.778], [2.022, 7.365, 18.645], [2.058, 8.389, 22.419], [9.058, 3.142, 22.439], [9.056, 4.516, 23.908], [2.059, 1.702, 23.959], [9.049, 7.347, 18.64], [5.558, 8.389, 22.419], [0.31, 10.012, 19.914], [2.229, 2.234, 18.25], [5.634, 2.18, 18.604], [5.472, 7.498, 18.49], [3.812, 4.874, 19.856], [3.82, 10.158, 19.806], [7.307, 5.808, 23.533], [3.807, 5.809, 23.533], [7.469, 8.786, 18.311], [9.057, 6.958, 23.954], [5.556, 9.763, 23.886], [9.015, 5.906, 20.072], [2.056, 4.516, 23.908], [5.559, 3.14, 22.44], [1.944, 0.667, 19.65], [7.053, 7.344, 14.566], [1.448, 0.45, 16.733], [0.307, 5.808, 23.532], [5.585, 8.692, 20.186], [3.806, 4.548, 21.954], [0.309, 0.552, 23.522], [7.219, 0.987, 18.21], [5.568, 0.729, 20.088], [0.117, 8.798, 18.312], [0.307, 4.55, 21.952], [5.558, 4.517, 23.907], [7.308, 4.55, 21.953], [2.021, 8.658, 20.281], [0.308, 2.027, 22.143], [9.061, 9.761, 23.887], [2.057, 6.958, 23.952], [3.982, 0.998, 18.113], [3.808, 7.272, 22.137], [0.307, 7.272, 22.135], [9.058, 8.387, 22.419], [0.303, 6.189, 18.352], [9.032, 3.407, 20.241], [2.06, 3.141, 22.439], [9.059, 1.701, 23.961], [7.308, 7.271, 22.136], [7.31, 2.026, 22.144], [8.421, 4.533, 15.441], [0.34, 3.131, 18.337], [0.311, 4.68, 19.796], [5.561, 1.701, 23.961], [2.059, 9.763, 23.887], [2.193, 3.352, 20.131], [9.055, 8.686, 20.326], [3.803, 9.797, 21.934], [5.539, 8.214, 13.457], [0.839, 2.073, 14.78], [7.558, 8.933, 15.899], [8.787, 7.351, 16.513], [3.595, 9.738, 15.999], [6.649, 9.796, 14.144], [4.222, 3.954, 16.065], [3.74, 6.339, 18.363], [0.461, 9.204, 16.277], [9.226, 9.966, 15.816], [5.678, 8.574, 16.55], [2.61, 1.277, 13.546], [4.015, 3.604, 18.2], [7.615, 2.789, 14.948], [7.29, 5.935, 16.033], [2.533, 2.862, 16.335], [1.972, 7.986, 16.707], [4.003, 7.179, 14.132], [9.257, 0.705, 19.589], [5.393, 5.542, 16.421], [9.066, 2.196, 16.314], [7.26, 6.242, 18.188], [4.303, 9.863, 13.499]]}, "structure_after_r2SCAN": {"cell_angstrom": [10.5, 10.5, 29.0], "elements": "Si O O O O Si O Si O O O O O O O O Si O O O O Si Si O Si Si Si Si O O O O O O O O O Si O O O Si Si O O O Si O Si Si Si Si O O Si O O O O O O O Si Si O O Si Si O Si O O O O O O O Hf O O O O O O Hf Hf Hf Hf Hf Hf Hf O O Hf Hf Hf Hf Hf Hf Hf Hf Hf Hf O O O O O Hf O O O Hf O O Hf O O O O O O O O O O O O O Hf O O Hf O O O O O Hf O O O O O Sn La Sn O La O Sn O Sn O O O O Sn Sn O O O O O O O O", "tags": "00000110011001011111111110001000100000011011111001110100100101001111111022111212111212111222212111111221221221112122111222122212221122221112211211111111111111111111111", "positions_angstrom": [[9.438, 1.567, 7.175], [3.667, 6.087, 7.334], [10.252, 8.343, 5.554], [7.912, 2.169, 7.328], [0.241, 3.894, 8.456], [9.557, 9.308, 11.546], [8.531, 0.956, 13.61], [0.986, 3.529, 7.082], [6.335, 0.138, 7.089], [6.98, 5.32, 10.952], [4.165, 0.818, 10.908], [3.45, 8.221, 8.857], [4.907, 9.695, 5.197], [1.746, 10.388, 9.321], [9.073, 8.654, 8.054], [1.398, 4.355, 12.272], [1.923, 5.768, 11.634], [2.388, 9.522, 11.735], [1.307, 5.795, 10.115], [2.025, 9.199, 14.233], [3.514, 5.66, 11.932], [6.321, 6.673, 10.383], [3.5, 0.136, 12.249], [8.012, 9.401, 12.008], [10.425, 5.106, 9.486], [6.342, 1.71, 7.444], [2.511, 9.424, 8.267], [1.383, 8.343, 5.758], [1.506, 7.08, 12.486], [2.467, 2.821, 7.205], [5.47, 8.047, 7.138], [5.261, 2.635, 6.628], [5.678, 4.952, 13.18], [9.355, 0.16, 6.394], [1.267, 4.969, 6.408], [10.402, 2.577, 6.319], [9.43, 6.233, 8.794], [3.481, 10.419, 5.609], [10.253, 1.352, 8.569], [9.991, 0.15, 10.802], [5.258, 6.316, 9.237], [2.72, 5.62, 6.088], [1.521, 8.67, 12.8], [7.616, 3.369, 12.697], [5.944, 1.715, 9.065], [5.617, 7.563, 11.502], [0.264, 3.316, 11.648], [7.583, 8.795, 5.809], [6.082, 9.27, 6.274], [5.532, 1.657, 10.639], [4.226, 5.662, 13.402], [8.917, 7.657, 9.264], [2.229, 6.995, 5.324], [1.017, 2.199, 10.704], [9.071, 9.065, 6.465], [2.196, 9.582, 5.039], [9.794, 4.275, 10.75], [1.453, 8.596, 7.364], [3.56, 4.339, 5.421], [7.384, 7.629, 9.661], [3.37, 10.364, 7.249], [9.792, 8.074, 10.545], [4.518, 7.212, 8.146], [3.714, 2.834, 6.108], [6.576, 0.927, 11.672], [10.258, 2.694, 13.02], [7.418, 0.201, 12.82], [6.471, 4.162, 11.977], [10.449, 9.06, 12.844], [0.569, 0.882, 9.852], [5.446, 3.188, 11.173], [3.457, 1.497, 5.178], [1.076, 9.599, 21.429], [4.58, 1.825, 21.637], [2.754, 5.674, 19.648], [3.544, 4.663, 14.51], [4.474, 8.623, 17.927], [8.078, 0.353, 23.018], [8.081, 3.388, 17.801], [8.074, 9.599, 21.43], [6.348, 3.2, 19.774], [6.291, 5.763, 19.524], [6.63, 2.553, 15.609], [6.326, 6.76, 23.448], [8.027, 4.661, 19.358], [4.578, 0.352, 23.016], [9.692, 2.145, 17.755], [8.169, 9.966, 19.285], [2.745, 7.21, 18.139], [2.827, 8.19, 21.913], [9.827, 2.944, 21.933], [9.825, 4.318, 23.402], [2.828, 1.503, 23.453], [9.787, 7.184, 18.166], [6.327, 8.19, 21.913], [1.122, 9.875, 19.435], [2.976, 1.975, 17.791], [6.439, 2.019, 18.05], [6.13, 7.255, 17.996], [4.529, 4.67, 19.368], [4.665, 9.972, 19.345], [8.076, 5.61, 23.028], [4.576, 5.61, 23.027], [8.241, 8.678, 17.804], [9.826, 6.759, 23.448], [6.325, 9.564, 23.38], [9.767, 5.725, 19.585], [2.825, 4.318, 23.402], [6.328, 2.942, 21.934], [2.791, 0.492, 19.279], [7.664, 7.389, 14.123], [2.011, 0.443, 16.622], [1.076, 5.609, 23.026], [6.343, 8.496, 19.691], [4.575, 4.35, 21.448], [1.078, 0.353, 23.016], [8.034, 0.838, 17.67], [6.401, 0.554, 19.563], [0.802, 8.645, 17.88], [1.076, 4.351, 21.447], [6.326, 4.318, 23.402], [8.077, 4.352, 21.447], [2.719, 8.444, 19.796], [1.077, 1.828, 21.638], [9.83, 9.562, 23.381], [2.826, 6.759, 23.446], [4.781, 0.774, 17.648], [4.577, 7.073, 21.631], [1.076, 7.073, 21.63], [9.827, 8.189, 21.913], [1.027, 6.034, 17.835], [9.833, 3.212, 19.716], [2.829, 2.942, 21.933], [9.828, 1.502, 23.455], [8.076, 7.073, 21.63], [8.079, 1.828, 21.639], [9.153, 4.602, 14.798], [1.168, 3.037, 17.779], [1.067, 4.522, 19.289], [6.33, 1.502, 23.455], [2.828, 9.565, 23.382], [2.946, 3.154, 19.668], [9.794, 8.507, 19.841], [4.572, 9.598, 21.428], [5.965, 8.167, 13.283], [1.652, 2.665, 14.509], [8.16, 8.916, 15.624], [9.487, 7.311, 16.012], [4.198, 9.693, 15.652], [6.766, 9.874, 14.15], [5.056, 3.799, 15.647], [4.422, 6.122, 17.851], [1.024, 9.263, 15.95], [9.761, 10.024, 15.616], [6.308, 8.343, 16.199], [2.852, 1.246, 13.216], [4.768, 3.43, 17.726], [8.555, 2.764, 14.358], [8.004, 5.913, 15.527], [3.555, 2.422, 15.844], [2.615, 8.03, 16.293], [4.463, 7.129, 14.05], [10.051, 0.543, 19.092], [6.135, 5.456, 16.008], [9.947, 2.266, 15.794], [8.013, 6.103, 17.708], [4.574, 9.752, 13.126]]}, "run_times": ["melt and quench of 2 cells with the learned potential PET-MAD, 64 runs (167 atoms): 2,199 to 6,487 s each on 4 vCPUs (AMD EPYC, Intel Xeon).", "r²SCAN relaxation, 127 runs (167 atoms): 126 to 1,233 s each on 16 vCPUs (AMD EPYC, Intel Xeon).", "HSE06 single point, 4 runs (167 atoms): 661 to 1,401 s each on 16 vCPUs (AMD EPYC, Intel Xeon)."]}